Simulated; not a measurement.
{"formula": "CsGd(SeO4)2", "space_group": "P-3", "property": "Mössbauer parameters", "of": {"nucleus": "155Gd"}, "method": {"name": "r²SCAN", "program": "dft", "known_error": "In our tests its isomer shifts missed 17 measured ones by 0.02 mm/s on average, of a range of 0.7."}, "notes": ["The parameters are for atoms at rest. Velocities are for the γ ray of 86.5 keV. The coupling is eQVzz, for the ground level's tabulated quadrupole moment Q of +1270 mb (Stone, IAEA, INDC(NDS)-0833, 2021).", "The isomer shift is against a source in SmPd₃, from the density at the nucleus by a straight line that is fitted to the measured shifts of 17 sites. Thirteen of those sites are in closely related silicides, and none is in an oxide. In our tests on three metals, Vzz was 0.4 to 1.6 times the measured one.", "Spin–orbit coupling is left out, which can move the gradients at and beside Gd. In our tests it moved some heavy elements' by next to nothing, and Bi's in Bi₂Se₃ by over half.", "The gradients are those of the magnetic state, whose order, uneven filling of the orbitals or slight distortion can give a site a gradient or an asymmetry that the structure's symmetry forbids.", "The remaining notes are on the crystal's structure and ground state.", "The gap in r²SCAN is typically 20 to 30% too narrow, by our tests.", "r²SCAN can choose the wrong magnetic order, or give one to a crystal that really has none."], "caution": "The crystal's structure or ground state is in some doubt; see the notes after the results.", "values": {"sites": {"Gd": {"isomer_shift_mm_per_s": 0.56, "quadrupole_coupling_mm_per_s": -2.61, "Vzz_1e21_V_per_m2": -5.93, "asymmetry": 0, "Vzz_axis": "along c"}}}, "structure": {"cell": {"a": 5.493, "c": 8.968}, "sites": [["Cs", "1a", 0, 0, 0], ["Gd", "1b", 0, 0, 0.5], ["Se", "2d", "1/3", "2/3", 0.279], ["O", "2d", "1/3", "2/3", 0.0988], ["O", "6g", 0.0835, 0.3618, 0.3438]], "relaxed_in": "r²SCAN", "starting_structure": "a guess, made by putting other elements into another crystal's structure, and relaxing or resizing it with learned potentials"}, "ground_state": {"method": "r²SCAN", "program": "dft", "energy_above_hull_meV_per_atom": 0, "magnetic_order": "ferromagnetic", "kind_of_order_is_decided_in_this_method": false}, "notes_on_the_results": {"notes": ["No hyperfine field is given, since in our tests at Eu and Gd its contact part was 3 to 8 times the whole measured field.", "The remaining notes are on the crystal's structure and ground state.", "The magnetic order is undecided, since the lowest states are too close to rank with confidence."]}, "run_times": {"this_property": ["r²SCAN single point with electric field gradients (12 atoms, 192 k-points, spin-polarised): 15 s on 16 vCPUs (AMD EPYC)."]}}